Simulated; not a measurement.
{"material": "HfO2 with La on 6.25% of the cation sites and F on 3.12% of the anion sites, stress-free", "series": ["Fluorite oxides with 2 La on cation sites and 2 F on anion sites, in a cell of 32 formula units, stress-free: the host changes", "HfO2 with 2 X on cation sites and 2 F on anion sites, in a cell of 32 formula units, stress-free: the element X changes", "HfO2 with n La on cation sites and n F on anion sites, in a cell of 32 formula units, stress-free: the number n changes", "HfO2 with 2 La on cation sites and 2 X on anion sites, in a cell of 32 formula units, stress-free: the element X changes"], "method": "Plane-wave PAW DFT in our DFT code, with static nuclei, in a neutral periodic cell of 32 formula units, Hf30La2O62F2. Structures were searched with the learned potential PET-MAD, which also proposed the steps, and relaxed on r²SCAN+rVV10's forces at the k-point (¼, ¼, ¼). Values in r²SCAN, PBEsol and LDA are each relaxed again in that functional, on its own lattice, and HSE06's are single points on the r²SCAN+rVV10 structures. Energies, gaps and charges are taken on four k-points that include Γ, after a search for lower electronic states, which also tries spin in the main method, and in the others if the gap is narrow. A gap is between the last filled and the first empty level there, a defect's included. The smooth cutoff is centred at 570 eV, or 510 eV in HSE06. The cell's edges are free and its angles held, but for the monoclinic phase's own. The polar phase's long axis is a, its polar and spacer layers alternate along b, and its polar axis is c. Space groups are those of the pure oxides. Each phase was tested for a plateau by relaxing its atoms further, towards 0.001 eV/Å, and then its cell if they moved, and any fall of over 0.5 meV per formula unit was kept. The cations are in one fixed quasi-random arrangement. Coordinations are Hoppe's effective ones, with their weighted bond lengths. PET-MAD tried each compensating vacancy or guest anion on each site in turn, separately in each stress-free phase. The search for the tetragonal phase leans against forms in which Hf and Zr lose their eighth bond, and of two searches for a sevenfold phase, one that keeps it whole is preferred to one that half collapses. Two cells' levels are lined up by the mean electrostatic potential at their O atoms. There is no vibrational, surface or interface energy.", "known_errors": ["The checks against measurements give mean differences, for r²SCAN+rVV10 unless another method is named. Our marks were set beforehand. A value's is in brackets, and changes between compositions or stresses have to be within 50% of their size, with 80% going the right way.", "The polar phase's lattice constants, against measured ones of HfO2 with Ce, Y or Zr and of ZrO2: 0.6% off on 16 values (mark 1%). This met our marks.", "The HSE06 gap, against a film of Hf0.5Zr0.5O2: 6% too high on 1 value (mark 10%). This met our marks.", "The tetragonal phase's energy over the monoclinic's at 0 K, against the heats of that change in hot HfO2 and ZrO2: 28% too high on 2 values (mark 30%); the change is 98% off. This missed our marks.", "Whether the dopants with which one lab found a high remanent polarisation (Y, La, Sr, Ba, Nd, Sm and Er) favour polar over monoclinic HfO2, at 6.25%, more than those with a low one (Al, Ga, In, Mg, Co and Ni): 42 of 42 pairs go the right way. This met our marks. The order within either group wasn't tested.", "Which way HfO2's phases move with more Y, Sr, Ba, Mg or Ce, against experiment: 5 of 6 go the right way. This met our marks. The wrong one is Mg's.", "Other dopants weren't checked, nor the effects of vacancies or strain.", "VASP's r²SCAN+rVV10 differs by 6% on 23 energies (of 36 meV per formula unit on average).", "In undoped crystals, on 33 energies (of 47 meV per formula unit on average), the differences from the RPA are 6% for r²SCAN+rVV10, 33% for r²SCAN, 13% for PBEsol, 35% for LDA and 50% for HSE06.", "A doped cell's stress-free phases are searched twice, the second time harder. So a lower form may remain.", "Another quasi-random arrangement of the dopants changed 84 energies between phases by 24% on average, and 28 meV per formula unit at most."], "doubts": ["Some of these results are doubtful; see the notes after them."], "energy_over_the_polar_phase_meV_per_formula_unit": {"monoclinic (P2₁/c)": {"r²SCAN+rVV10": -23.8, "r²SCAN": -41.6, "PBEsol": -41.2, "LDA": -28.0, "HSE06": -52.2, "methods_agree_on_the_sign": "yes"}, "antipolar orthorhombic (Pbca)": {"r²SCAN+rVV10": -11.7, "r²SCAN": -7.7, "PBEsol": -10.1, "LDA": -12.0, "HSE06": -6.1, "methods_agree_on_the_sign": "yes"}, "tetragonal (P4₂/nmc)": {"r²SCAN+rVV10": 60.5, "r²SCAN": 51.6, "PBEsol": 49.0, "LDA": 47.5, "HSE06": 57.7, "methods_agree_on_the_sign": "yes"}, "non-polar orthorhombic (Pbcn)": {"r²SCAN+rVV10": 58.4, "r²SCAN": 15.7, "PBEsol": 55.5, "LDA": 111.0, "HSE06": -7.8, "methods_agree_on_the_sign": "no"}}, "lowest_of_these": {"r²SCAN+rVV10": "monoclinic", "r²SCAN": "monoclinic", "PBEsol": "monoclinic", "LDA": "monoclinic", "HSE06": "monoclinic"}, "r²SCAN+rVV10_over_the_polar_phase_in_two_other_quasi_random_arrangements_searched_once_meV_per_formula_unit": [{"monoclinic": -30.3, "antipolar": -18.7, "tetragonal": 68.6, "Pbcn": 59.6}, {"monoclinic": -27.2, "antipolar": -13.4, "tetragonal": 59.5, "Pbcn": 55.5}], "changes": {"from": "HfO2, stress-free", "the monoclinic (P2₁/c) phase's energy over the polar phase's, in meV per formula unit": {"r²SCAN+rVV10": 20.4, "r²SCAN": 20.1, "PBEsol": 19.6, "LDA": 21.6, "HSE06": 17.1, "methods_agree_on_the_sign": "yes"}, "the antipolar orthorhombic (Pbca) phase's energy over the polar phase's, in meV per formula unit": {"r²SCAN+rVV10": 8.1, "r²SCAN": 8.3, "PBEsol": 6.6, "LDA": 6.6, "HSE06": 7.3, "methods_agree_on_the_sign": "yes"}, "the tetragonal (P4₂/nmc) phase's energy over the polar phase's, in meV per formula unit": {"r²SCAN+rVV10": -20.8, "r²SCAN": -31.1, "PBEsol": -26.3, "LDA": -20.8, "HSE06": -19.5, "methods_agree_on_the_sign": "yes"}, "the non-polar orthorhombic (Pbcn) phase's energy over the polar phase's, in meV per formula unit": {"r²SCAN+rVV10": -7.5, "r²SCAN": -4.7, "PBEsol": -7.1, "LDA": -12.0, "HSE06": -3.7, "methods_agree_on_the_sign": "yes"}, "the polar phase's gap, in eV": {"r²SCAN+rVV10": -0.11, "r²SCAN": -0.08, "PBEsol": -0.09, "LDA": -0.11, "HSE06": -0.1, "methods_agree_on_the_sign": "yes"}, "the polar phase's last filled and first empty levels, in eV": {"HSE06": [0.0, -0.11]}}, "phases": {"polar orthorhombic (Pca2₁)": {"search": "PET-MAD relaxed 171 starts, of which 171 kept this phase, and r²SCAN+rVV10 refined 18.", "r²SCAN+rVV10": {"a_b_c_A": [5.27, 5.063, 5.092], "volume_per_cation_site_A3": 33.97, "by_element": {"La": {"coordination": 6.9, "bond_A": 2.366, "bader_charge_e": 2.17}, "Hf": {"coordination": 6.7, "bond_A": 2.133, "bader_charge_e": 2.73}, "O": {"coordination": 3.4, "bond_A": 2.138, "bader_charge_e": -1.36}, "F": {"coordination": 2.8, "bond_A": 2.198, "bader_charge_e": -0.81}}, "mean_anion_shifts_from_fluorite_A": {"tetragonal_along_a": 0.351, "polar_along_c": 0.275, "antipolar_along_c": 0.276}, "rms_shift_from_the_pure_phase_A": 0.12}, "r²SCAN": {"a_b_c_A": [5.29, 5.074, 5.108]}, "PBEsol": {"a_b_c_A": [5.266, 5.062, 5.09]}, "LDA": {"a_b_c_A": [5.216, 5.021, 5.046]}, "gap_eV": {"r²SCAN+rVV10": 4.87, "r²SCAN": 4.9, "PBEsol": 4.29, "LDA": 4.26, "HSE06": 6.04}, "lowest_sites_found": [{"what": "F", "bonded_sites": ["Hf", "Hf", "La"], "nearest_dopant_A": 2.2}, {"what": "F", "bonded_sites": ["Hf", "Hf", "La"], "nearest_dopant_A": 2.0}]}, "monoclinic (P2₁/c)": {"search": "PET-MAD relaxed 171 starts, of which 171 kept this phase, and r²SCAN+rVV10 refined 18.", "r²SCAN+rVV10": {"a_b_c_A": [5.306, 5.15, 5.211], "angles_deg": [90.0, 90.0, 98.9], "volume_per_cation_site_A3": 35.17, "by_element": {"La": {"coordination": 6.7, "bond_A": 2.347, "bader_charge_e": 2.16}, "Hf": {"coordination": 6.7, "bond_A": 2.128, "bader_charge_e": 2.72}, "O": {"coordination": 3.4, "bond_A": 2.135, "bader_charge_e": -1.36}, "F": {"coordination": 2.7, "bond_A": 2.211, "bader_charge_e": -0.8}}}, "r²SCAN": {"a_b_c_A": [5.345, 5.174, 5.206], "angles_deg": [90.0, 90.0, 99.0]}, "PBEsol": {"a_b_c_A": [5.314, 5.154, 5.205], "angles_deg": [90.0, 90.0, 99.3]}, "LDA": {"a_b_c_A": [5.25, 5.105, 5.171], "angles_deg": [90.0, 90.0, 99.2]}, "gap_eV": {"r²SCAN+rVV10": 4.65, "r²SCAN": 4.69, "PBEsol": 4.06, "LDA": 4.02, "HSE06": 5.78}, "last_filled_and_first_empty_levels'_shifts_from_the_polar_phase_eV": {"HSE06": [0.01, -0.25]}, "lowest_sites_found": [{"what": "F", "bonded_sites": ["Hf", "Hf", "La"], "nearest_dopant_A": 2.1}, {"what": "F", "bonded_sites": ["Hf", "Hf", "La"], "nearest_dopant_A": 2.0}]}, "antipolar orthorhombic (Pbca)": {"search": "PET-MAD relaxed 171 starts, of which 171 kept this phase, and r²SCAN+rVV10 refined 18.", "r²SCAN+rVV10": {"a_b_c_A": [5.245, 5.042, 5.1], "volume_per_cation_site_A3": 33.72, "by_element": {"La": {"coordination": 7.0, "bond_A": 2.366, "bader_charge_e": 2.16}, "Hf": {"coordination": 6.8, "bond_A": 2.137, "bader_charge_e": 2.73}, "O": {"coordination": 3.4, "bond_A": 2.141, "bader_charge_e": -1.36}, "F": {"coordination": 2.6, "bond_A": 2.212, "bader_charge_e": -0.81}}}, "r²SCAN": {"a_b_c_A": [5.256, 5.057, 5.115]}, "PBEsol": {"a_b_c_A": [5.242, 5.041, 5.097]}, "LDA": {"a_b_c_A": [5.199, 4.999, 5.052]}, "gap_eV": {"r²SCAN+rVV10": 4.68, "r²SCAN": 4.69, "PBEsol": 4.11, "LDA": 4.07, "HSE06": 5.85}, "last_filled_and_first_empty_levels'_shifts_from_the_polar_phase_eV": {"HSE06": [-0.01, -0.2]}, "lowest_sites_found": [{"what": "F", "bonded_sites": ["Hf", "Hf", "La"], "nearest_dopant_A": 2.1}, {"what": "F", "bonded_sites": ["Hf", "Hf", "La"], "nearest_dopant_A": 2.1}]}, "tetragonal (P4₂/nmc)": {"search": "PET-MAD relaxed 187 starts, of which 173 kept this phase, and r²SCAN+rVV10 refined 18.", "r²SCAN+rVV10": {"a_b_c_A": [5.207, 5.09, 5.106], "volume_per_cation_site_A3": 33.83, "by_element": {"La": {"coordination": 7.8, "bond_A": 2.42, "bader_charge_e": 2.15}, "Hf": {"coordination": 6.6, "bond_A": 2.136, "bader_charge_e": 2.74}, "O": {"coordination": 3.3, "bond_A": 2.145, "bader_charge_e": -1.37}, "F": {"coordination": 2.7, "bond_A": 2.197, "bader_charge_e": -0.81}}, "rms_shift_from_the_pure_phase_A": 0.2, "share_of_Hf_and_Zr_with_eight_bonds_of_those_that_vacancies_allow": 0.77}, "r²SCAN": {"a_b_c_A": [5.286, 5.118, 5.121]}, "PBEsol": {"a_b_c_A": [5.244, 5.107, 5.097]}, "LDA": {"a_b_c_A": [5.131, 5.044, 5.064]}, "gap_eV": {"r²SCAN+rVV10": 5.1, "r²SCAN": 5.0, "PBEsol": 4.42, "LDA": 4.46, "HSE06": 6.27}, "last_filled_and_first_empty_levels'_shifts_from_the_polar_phase_eV": {"HSE06": [-0.16, 0.07]}, "lowest_sites_found": [{"what": "F", "bonded_sites": ["Hf", "Hf", "Hf", "Hf"], "nearest_dopant_A": 4.2}, {"what": "F", "bonded_sites": ["Hf", "Hf", "Hf", "Hf"], "nearest_dopant_A": 4.2}]}, "non-polar orthorhombic (Pbcn)": {"search": "PET-MAD relaxed 171 starts, of which 171 kept this phase, and r²SCAN+rVV10 refined 18.", "r²SCAN+rVV10": {"a_b_c_A": [5.726, 4.964, 5.227], "volume_per_cation_site_A3": 37.15, "by_element": {"La": {"coordination": 5.9, "bond_A": 2.358, "bader_charge_e": 2.2}, "Hf": {"coordination": 5.8, "bond_A": 2.081, "bader_charge_e": 2.74}, "O": {"coordination": 2.8, "bond_A": 2.084, "bader_charge_e": -1.37}, "F": {"coordination": 2.6, "bond_A": 2.237, "bader_charge_e": -0.82}}}, "r²SCAN": {"a_b_c_A": [5.76, 4.967, 5.248]}, "PBEsol": {"a_b_c_A": [5.727, 4.966, 5.222]}, "LDA": {"a_b_c_A": [5.599, 4.953, 5.153]}, "gap_eV": {"r²SCAN+rVV10": 5.34, "r²SCAN": 5.31, "PBEsol": 4.73, "LDA": 4.83, "HSE06": 6.5}, "last_filled_and_first_empty_levels'_shifts_from_the_polar_phase_eV": {"HSE06": [-0.3, 0.16]}, "lowest_sites_found": [{"what": "F", "bonded_sites": ["Hf", "Hf", "La"], "nearest_dopant_A": 2.1}, {"what": "F", "bonded_sites": ["Hf", "Hf", "La"], "nearest_dopant_A": 2.1}]}}, "r²SCAN+rVV10_structure_of_the_polar_phase": {"cell_A": [[10.541, 0.0, 0.0], [0.0, 10.127, 0.0], [0.0, 0.0, 10.185]], "fractional_positions": {"La": "0.0060 0.9991 0.9993; 0.2390 0.5097 0.2541", "Hf": "0.0156 0.0103 0.4995; 0.9805 0.2454 0.2532; 0.9815 0.2434 0.7511; 0.0139 0.5084 0.9969; 0.0149 0.5083 0.5072; 0.9755 0.7296 0.2546; 0.9841 0.7372 0.7451; 0.2471 0.0165 0.2583; 0.2340 0.0082 0.7451; 0.2636 0.2313 0.9877; 0.2661 0.2430 0.5061; 0.2339 0.5083 0.7520; 0.2674 0.7416 0.9975; 0.2659 0.7478 0.5044; 0.5189 0.0057 0.9980; 0.5189 0.0100 0.5024; 0.4959 0.2363 0.2505; 0.4852 0.2423 0.7522; 0.5156 0.5101 0.9963; 0.5143 0.5129 0.4987; 0.4859 0.7480 0.2499; 0.4842 0.7416 0.7497; 0.7379 0.0092 0.2493; 0.7335 0.0089 0.7484; 0.7635 0.2463 0.0010; 0.7670 0.2438 0.5010; 0.7287 0.5094 0.2496; 0.7312 0.5077 0.7460; 0.7653 0.7343 0.9945; 0.7649 0.7452 0.5005", "O": "0.1470 0.1424 0.1306; 0.1167 0.1478 0.3748; 0.1319 0.1444 0.6223; 0.1252 0.1534 0.8651; 0.0550 0.4059 0.1724; 0.1753 0.4076 0.4554; 0.0617 0.4149 0.6912; 0.1869 0.4112 0.9393; 0.1171 0.6672 0.1186; 0.1083 0.6514 0.3853; 0.1363 0.6439 0.6270; 0.1173 0.6393 0.8720; 0.1875 0.9181 0.4378; 0.0661 0.9086 0.6791; 0.1946 0.9020 0.9156; 0.3923 0.1041 0.1251; 0.3711 0.1161 0.3752; 0.3860 0.1084 0.6239; 0.3684 0.1006 0.8720; 0.4230 0.3536 0.4155; 0.3156 0.3375 0.6847; 0.4312 0.3396 0.9301; 0.3938 0.6198 0.1183; 0.3759 0.6252 0.3857; 0.3832 0.6052 0.6285; 0.3672 0.6052 0.8740; 0.3131 0.8461 0.1774; 0.4305 0.8559 0.4220; 0.3221 0.8426 0.6765; 0.4390 0.8383 0.9280; 0.6353 0.1440 0.1259; 0.6187 0.1452 0.3763; 0.6357 0.1461 0.6262; 0.6124 0.1426 0.8762; 0.5580 0.4108 0.1765; 0.6774 0.4091 0.4281; 0.5641 0.4089 0.6763; 0.6788 0.4085 0.9250; 0.6350 0.6437 0.1243; 0.6164 0.6480 0.3741; 0.6323 0.6453 0.6236; 0.6172 0.6438 0.8725; 0.5738 0.9097 0.1773; 0.6829 0.9108 0.4268; 0.5678 0.9094 0.6768; 0.6880 0.9094 0.9280; 0.8757 0.1185 0.1355; 0.8659 0.1065 0.3792; 0.8848 0.1074 0.6249; 0.8545 0.1181 0.8678; 0.8084 0.3444 0.1814; 0.9295 0.3441 0.4288; 0.8170 0.3437 0.6752; 0.9329 0.3375 0.9322; 0.8771 0.6024 0.1240; 0.8624 0.6067 0.3732; 0.8805 0.6076 0.6227; 0.8639 0.5913 0.8716; 0.8309 0.8493 0.1675; 0.9294 0.8429 0.4278; 0.8167 0.8424 0.6754; 0.9267 0.8151 0.9163", "F": "0.0697 0.9129 0.2178; 0.3232 0.3202 0.1688"}}, "notes_on_the_results": {"doubts": ["Of the Hf and Zr that could have eight bonds in the tetragonal cell, fewer keep them in r²SCAN (20%) and PBEsol (27%) than in r²SCAN+rVV10 (77%). So that cell has distorted there, and part of the difference between the functionals is one of structure."]}, "run_times": ["one phase's search with PET-MAD, and its r²SCAN+rVV10 relaxations in our DFT code, 20 runs (96 atoms): 537 to 4,042 s each on 8 vCPUs (AMD EPYC, AMD EPYC 9755, Intel Xeon).", "tighter r²SCAN+rVV10 relaxations of the phases in our DFT code, 15 runs (96 atoms): 57 to 620 s each on 8 vCPUs (AMD EPYC, Intel Xeon).", "r²SCAN+rVV10 single points in our DFT code, with a search for lower electronic states and Bader charges (96 atoms): 6,023 s on 8 vCPUs (Intel Xeon).", "the phases, bands and saddle relaxed again in r²SCAN, in our DFT code, with steps from PET-MAD (96 atoms): 2,715 s on 8 vCPUs (Intel Xeon).", "tighter r²SCAN relaxations of the phases in our DFT code (96 atoms): 259 s on 8 vCPUs (AMD EPYC).", "r²SCAN single points in our DFT code, with a search for lower electronic states (96 atoms): 1,066 s on 8 vCPUs (Intel Xeon).", "the phases, bands and saddle relaxed again in PBEsol, in our DFT code, with steps from PET-MAD (96 atoms): 1,944 s on 8 vCPUs (Intel Xeon).", "tighter PBEsol relaxations of the phases in our DFT code (96 atoms): 525 s on 8 vCPUs (Intel Xeon).", "PBEsol single points in our DFT code, with a search for lower electronic states (96 atoms): 407 s on 8 vCPUs (Intel Xeon).", "the phases, bands and saddle relaxed again in LDA, in our DFT code, with steps from PET-MAD (96 atoms): 4,378 s on 8 vCPUs (Intel Xeon).", "tighter LDA relaxations of the phases in our DFT code (96 atoms): 465 s on 8 vCPUs (Intel Xeon).", "LDA single points in our DFT code, with a search for lower electronic states (96 atoms): 491 s on 8 vCPUs (Intel Xeon).", "HSE06 single points in our DFT code, with a search for lower electronic states (96 atoms): 11,316 s on 16 vCPUs (Intel Xeon).", "r²SCAN+rVV10 single points in our DFT code, with a search for lower electronic states, 3 runs (96 atoms): 254 to 366 s each on 8 vCPUs (AMD EPYC, Intel Xeon).", "HSE06 single points in our DFT code, with a search for lower electronic states (96 atoms): 96 s on one H100."]}